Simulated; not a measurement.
{"material": "amorphous SiO₂/largely crystalline HfO₂ with an oxide layer of 75% Sm and 25% Al", "family": "dipole layers between amorphous silica and largely crystalline hafnia", "design": {"dopant": "Sm", "codopant": "Al", "share": 25}, "added_cations_1e14_per_cm2": {"Al": 1.81, "Sm": 5.44}, "method": "Learned potentials made this structure. NEP89 quenched the two films, and PET-MAD relaxed them, and then, with every mass set to 25 u, melted the middle of the stack at 5000 K, held it at 3200 K for 4.5 ps, cooled it to 1400 K in 9 ps and then to 100 K, and relaxed it. r²SCAN in our DFT code at 500 eV (PAW, Γ point, dipole correction) then relaxed it for up to 12 steps, towards 0.12 eV/Å. Atoms tagged 0 stayed where the potentials put them, and those tagged 2 moved as one body. The undoped stacks' and crystalline oxides' values were calculated beforehand in our DFT code, with the same PAW files. A threshold shift is the vacuum step of a blank, which is the same stack with a layer of HfO₂, less this stack's. The learned potential is poor for open 4f shells, so it melted Y in place of Sm, and only the DFT relaxation tells the two apart. There Sm is trivalent, with its 4f electrons held in the core, so their levels are left out of the gap.", "check_against_measurements": "This method missed its check: for six elements, differences between mean shifts were 0.32 V off, where 0.25 was allowed and predicting no change gives 0.44. That supports a large change's direction, and not its size. The other quantities are unchecked. Measured with Al alone, in other stacks: +40 mV for each 10¹⁴/cm² (Suarez-Segovia et al., IEEE Electron Device Letters), and +0.12 V for 0.56 nm of its oxide (Zheng et al., IEEE Transactions on Electron Devices, 2022). No measured shift was compared for Sm.", "limits": "There is no silicon channel, gate metal or fixed charge, and the layer was put at the interface by hand. The potentials have no explicit long-range electrostatics. PET-MAD's energies favour large dipoles more than r²SCAN's do, so it probably exaggerates differences between layers. The slab's free faces can set its gap. The melt's height is fixed by an assumed volume for each oxide, which the added thickness mostly repeats.", "note": "This is one small glass. Its step scatters from glass to glass by 0.6 to 1.2 V, depending on the layer, so only the mean of many is a prediction. A state's shares are as our DFT code divides it among the atoms, and another division would give other shares.", "caution": "Some of these results are doubtful; see the notes after them.", "zero_of_the_shifts": "The blank only adds HfO₂ to HfO₂, which should shift nothing, yet its vacuum step lies 0.26 ± 0.05 V from that of the stack with no layer, for an unknown cause. So the zero of these shifts is unsure by about that much, and those from the blank were mostly more negative than the measured ones.", "threshold_shift_of_all_cells_V": {"mean": -0.41, "standard_error": 0.08, "cells": 128, "mean_from_the_stack_with_no_layer": -0.145}, "r2SCAN": {"vacuum_step_hafnia_less_silica_eV": -0.507, "slab_gap_eV": 4.467, "highest_filled_state_shares": {"O": 0.95, "Si": 0.0, "Hf": 0.04, "Sm": 0.0, "Al": 0.0}, "lowest_empty_state_shares": {"O": 0.46, "Si": 0.01, "Hf": 0.43, "Sm": 0.09, "Al": 0.01}, "threshold_shift_V": -0.921, "largest_force_left_eV_per_angstrom": 0.09, "dopants": {"Al": {"effective_coordination_number": 4.15, "oxygen_bond_angstrom": 1.785, "share_of_its_oxygens_on_Si": 0.33, "share_of_its_oxygens_on_Hf": 0.44}, "Sm": {"effective_coordination_number": 5.82, "oxygen_bond_angstrom": 2.337, "share_of_its_oxygens_on_Si": 0.42, "share_of_its_oxygens_on_Hf": 0.62}}, "Si_O_Si_bridges": 43, "oxygens_on_one_Si": 10, "O_O_bonds": 0}, "structure_from_the_learned_potentials": {"cell_angstrom": [10.5, 10.5, 29.0], "elements": "O Si Si Si O O O Si O O O Si Si O Si O Si Si Si O Si O O Si O O O Si Si O O O O O Si O O Si O O Si O O O O Si O O Si O O O O Si O Si O O O Si Si O O Si O O O O O O O O O O O O O O O Hf O O O Hf O O O Hf O O Hf O Hf O O O O Hf O O O Hf O O Hf O O Hf Hf Hf O O O Hf O Hf O O O O O Hf Hf Hf Hf O O O Hf Hf O O Hf O O O Hf Hf Hf O Hf O O O Sm O Sm O O O O O O Al Sm O O O Sm O Sm Al O Sm", "tags": "00111100000110111001000110100110001110100111110011010100111110001101111012212111111212121221211121122221122121122121221212122111122212221121222111111111111111111111", "positions_angstrom": [[3.377, 3.662, 5.926], [4.443, 4.417, 6.91], [7.218, 6.629, 9.082], [4.396, 2.01, 11.774], [7.718, 6.993, 12.713], [1.234, 6.44, 11.827], [4.053, 10.207, 8.374], [3.452, 9.07, 7.372], [10.32, 10.194, 5.739], [0.429, 7.787, 7.023], [9.6, 4.135, 7.237], [3.444, 8.824, 12.121], [4.874, 10.139, 9.774], [0.727, 4.237, 5.282], [6.446, 4.544, 14.715], [4.543, 1.006, 10.522], [0.721, 7.906, 11.326], [1.226, 7.245, 8.371], [0.24, 4.218, 8.356], [6.694, 2.96, 15.118], [5.361, 7.169, 6.854], [0.87, 9.965, 8.194], [9.397, 2.346, 5.249], [8.35, 8.49, 12.598], [0.67, 1.267, 10.109], [4.699, 8.564, 6.467], [8.365, 1.995, 12.702], [9.644, 3.925, 5.65], [10.428, 0.563, 8.869], [1.901, 8.97, 11.64], [9.067, 10.384, 9.431], [4.219, 6.012, 6.787], [7.773, 5.666, 7.882], [6.551, 6.678, 5.862], [0.806, 2.78, 10.638], [4.734, 3.428, 11.044], [10.253, 3.682, 9.777], [0.819, 9.331, 6.694], [5.336, 1.522, 13.024], [2.749, 7.837, 8.209], [1.814, 3.294, 6.129], [8.156, 7.91, 9.429], [2.995, 1.901, 12.589], [3.732, 9.711, 13.395], [6.333, 4.886, 13.101], [2.772, 5.964, 12.038], [6.019, 4.172, 6.517], [0.948, 5.666, 8.467], [7.844, 9.453, 9.873], [6.431, 10.012, 9.341], [9.992, 1.498, 7.616], [9.908, 8.328, 12.163], [1.41, 1.772, 5.718], [3.677, 4.088, 10.003], [2.364, 9.515, 6.243], [7.235, 5.285, 6.372], [3.598, 7.256, 12.687], [2.275, 3.332, 10.319], [0.536, 7.822, 9.733], [9.316, 3.236, 12.915], [7.438, 5.526, 12.059], [4.112, 3.984, 8.434], [5.928, 7.349, 8.382], [10.37, 1.303, 6.034], [6.999, 5.784, 10.486], [0.339, 2.982, 12.186], [1.483, 3.366, 7.727], [7.666, 9.447, 11.487], [4.424, 8.966, 10.826], [8.746, 4.59, 12.18], [3.439, 5.595, 10.599], [8.346, 4.826, 5.256], [0.534, 9.11, 17.834], [3.604, 5.366, 21.934], [0.102, 0.115, 21.931], [8.838, 1.484, 20.141], [7.102, 7.894, 21.744], [5.391, 1.524, 20.046], [2.369, 4.34, 16.037], [3.534, 8.017, 19.538], [3.965, 4.02, 18.046], [1.898, 1.512, 20.094], [5.374, 9.079, 19.087], [0.103, 3.892, 23.32], [1.876, 9.291, 19.988], [8.852, 2.599, 23.691], [1.633, 3.924, 19.199], [1.853, 1.229, 22.214], [2.816, 1.733, 15.096], [5.352, 7.851, 23.699], [3.604, 3.891, 23.316], [5.344, 6.756, 20.112], [5.355, 1.228, 22.214], [8.856, 3.998, 19.921], [1.854, 6.755, 20.009], [8.785, 1.168, 15.604], [3.602, 2.64, 21.73], [8.447, 2.965, 16.332], [3.512, 1.414, 18.01], [1.857, 5.039, 23.75], [3.603, 0.113, 21.928], [8.853, 6.484, 22.231], [1.852, 2.598, 23.684], [7.684, 1.762, 17.817], [2.048, 5.269, 17.779], [8.853, 10.295, 23.747], [0.104, 5.368, 21.938], [7.101, 8.168, 19.582], [0.102, 9.148, 23.326], [1.912, 0.15, 18.489], [5.089, 7.931, 15.769], [5.353, 2.597, 23.686], [0.096, 2.644, 21.732], [8.784, 5.372, 18.523], [5.354, 5.038, 23.749], [0.158, 8.017, 19.662], [0.094, 7.895, 21.745], [8.85, 7.852, 23.706], [3.231, 9.197, 17.781], [7.102, 2.642, 21.731], [7.141, 6.718, 18.125], [8.852, 1.232, 22.216], [7.153, 2.646, 19.601], [5.355, 6.48, 22.227], [7.104, 3.891, 23.319], [8.834, 9.133, 19.37], [5.457, 4.02, 20.014], [0.241, 1.246, 18.081], [5.064, 9.546, 16.925], [3.603, 9.147, 23.323], [7.105, 5.367, 21.936], [1.854, 10.294, 23.744], [10.495, 2.675, 19.517], [5.352, 10.294, 23.745], [1.85, 7.852, 23.698], [8.855, 5.04, 23.751], [5.444, 5.373, 18.602], [3.728, 2.686, 19.633], [7.103, 9.146, 23.325], [3.7, 6.485, 18.089], [1.853, 6.481, 22.228], [7.104, 0.114, 21.931], [3.601, 7.892, 21.742], [8.908, 6.712, 20.109], [7.219, 0.84, 14.068], [9.834, 3.466, 14.451], [1.647, 3.271, 14.148], [7.887, 9.167, 13.98], [7.048, 9.322, 17.064], [9.389, 8.165, 16.052], [7.663, 5.332, 15.432], [1.767, 6.918, 16.138], [9.831, 3.876, 17.536], [3.888, 0.824, 14.006], [3.537, 6.436, 15.046], [0.068, 6.49, 18.074], [5.077, 0.524, 15.504], [7.083, 4.184, 17.971], [8.991, 10.348, 17.43], [5.018, 4.842, 15.431], [4.273, 2.706, 16.311], [0.371, 7.714, 16.738], [2.808, 4.961, 13.288], [7.416, 7.602, 15.64]]}, "structure_after_r2SCAN": {"cell_angstrom": [10.5, 10.5, 29.0], "elements": "O Si Si Si O O O Si O O O Si Si O Si O Si Si Si O Si O O Si O O O Si Si O O O O O Si O O Si O O Si O O O O Si O O Si O O O O Si O Si O O O Si Si O O Si O O O O O O O O O O O O O O O Hf O O O Hf O O O Hf O O Hf O Hf O O O O Hf O O O Hf O O Hf O O Hf Hf Hf O O O Hf O Hf O O O O O Hf Hf Hf Hf O O O Hf Hf O O Hf O O O Hf Hf Hf O Hf O O O Sm O Sm O O O O O O Al Sm O O O Sm O Sm Al O Sm", "tags": "00111100000110111001000110100110001110100111110011010100111110001101111012212111111212121221211121122221122121122121221212122111122212221121222111111111111111111111", "positions_angstrom": [[3.377, 3.662, 5.926], [4.443, 4.417, 6.91], [7.24, 6.655, 9.064], [4.577, 2.072, 11.707], [7.92, 7.104, 12.625], [1.429, 6.535, 11.917], [4.053, 10.207, 8.374], [3.452, 9.07, 7.372], [10.32, 10.194, 5.739], [0.429, 7.787, 7.023], [9.6, 4.135, 7.237], [3.654, 8.879, 12.079], [4.964, 10.23, 9.704], [0.727, 4.237, 5.282], [6.974, 4.685, 14.692], [4.696, 1.136, 10.394], [0.92, 7.965, 11.33], [1.226, 7.245, 8.371], [0.24, 4.218, 8.356], [7.094, 3.083, 15.0], [5.361, 7.169, 6.854], [0.87, 9.965, 8.194], [9.397, 2.346, 5.249], [8.56, 8.584, 12.525], [0.721, 1.247, 10.091], [4.699, 8.564, 6.467], [8.639, 2.206, 12.45], [9.644, 3.925, 5.65], [10.428, 0.563, 8.869], [2.113, 9.027, 11.596], [9.089, 10.404, 9.427], [4.219, 6.012, 6.787], [7.773, 5.666, 7.882], [6.551, 6.678, 5.862], [0.94, 2.763, 10.575], [4.853, 3.528, 11.029], [10.319, 3.644, 9.772], [0.819, 9.331, 6.694], [5.593, 1.578, 12.88], [2.749, 7.837, 8.209], [1.814, 3.294, 6.129], [8.18, 7.94, 9.388], [3.221, 1.88, 12.566], [3.989, 9.694, 13.396], [6.605, 5.015, 13.115], [2.968, 6.014, 12.026], [6.019, 4.172, 6.517], [0.948, 5.666, 8.467], [7.871, 9.477, 9.84], [6.504, 10.06, 9.24], [9.992, 1.498, 7.616], [10.103, 8.471, 12.088], [1.41, 1.772, 5.718], [3.749, 4.117, 9.998], [2.364, 9.515, 6.243], [7.235, 5.285, 6.372], [3.872, 7.304, 12.55], [2.41, 3.259, 10.244], [0.619, 7.817, 9.76], [9.604, 3.41, 12.762], [7.652, 5.63, 12.003], [4.112, 3.984, 8.434], [5.928, 7.349, 8.382], [10.37, 1.303, 6.034], [7.083, 5.824, 10.473], [0.616, 3.092, 12.116], [1.483, 3.366, 7.727], [7.75, 9.51, 11.461], [4.616, 9.08, 10.794], [9.019, 4.786, 12.076], [3.464, 5.63, 10.521], [8.346, 4.826, 5.256], [1.291, 9.163, 17.654], [4.414, 5.343, 21.702], [0.913, 0.092, 21.699], [9.619, 1.442, 19.871], [7.912, 7.87, 21.512], [6.245, 1.461, 19.851], [3.017, 4.395, 15.934], [4.285, 8.012, 19.332], [4.536, 4.026, 18.014], [2.73, 1.569, 19.84], [6.004, 9.16, 19.09], [0.914, 3.869, 23.087], [2.638, 9.316, 19.8], [9.662, 2.576, 23.459], [2.082, 4.109, 18.984], [2.663, 1.206, 21.981], [3.231, 1.682, 15.104], [6.162, 7.828, 23.467], [4.414, 3.868, 23.084], [6.126, 6.718, 19.841], [6.165, 1.205, 21.981], [9.632, 3.97, 19.667], [2.617, 6.741, 19.721], [9.311, 1.276, 15.355], [4.412, 2.617, 21.498], [8.975, 3.094, 16.114], [4.469, 1.256, 17.828], [2.667, 5.016, 23.518], [4.413, 0.09, 21.696], [9.663, 6.461, 21.999], [2.662, 2.575, 23.452], [8.256, 1.779, 17.592], [2.708, 5.396, 17.655], [9.664, 10.272, 23.515], [0.914, 5.345, 21.706], [7.811, 8.236, 19.292], [0.912, 9.125, 23.094], [2.684, 0.145, 18.285], [5.772, 8.248, 15.695], [6.163, 2.574, 23.453], [0.906, 2.621, 21.5], [9.54, 5.381, 18.305], [6.164, 5.014, 23.517], [0.873, 8.048, 19.455], [0.904, 7.872, 21.512], [9.66, 7.829, 23.474], [3.944, 9.164, 17.57], [7.912, 2.618, 21.499], [7.894, 6.724, 17.891], [9.663, 1.208, 21.984], [7.96, 2.668, 19.377], [6.165, 6.457, 21.995], [7.915, 3.868, 23.087], [9.611, 9.129, 19.231], [6.268, 3.972, 19.734], [1.085, 1.32, 17.834], [5.739, 9.82, 16.945], [4.413, 9.124, 23.09], [7.915, 5.344, 21.704], [2.664, 10.271, 23.512], [11.285, 2.663, 19.339], [6.162, 10.27, 23.513], [2.66, 7.829, 23.466], [9.665, 5.016, 23.519], [6.151, 5.366, 18.319], [4.64, 2.579, 19.458], [7.913, 9.123, 23.093], [4.453, 6.533, 17.803], [2.663, 6.458, 21.995], [7.914, 0.09, 21.699], [4.411, 7.868, 21.51], [9.695, 6.691, 19.891], [7.607, 0.928, 13.887], [10.116, 3.6, 14.292], [1.975, 3.289, 14.184], [8.265, 9.247, 13.934], [7.695, 9.329, 17.26], [10.039, 8.41, 15.884], [8.329, 5.353, 15.218], [2.365, 7.01, 15.927], [10.458, 3.942, 17.152], [4.261, 0.818, 13.957], [4.229, 6.719, 14.952], [0.734, 6.58, 17.825], [5.623, 0.607, 15.324], [7.828, 4.22, 17.732], [9.727, 10.459, 17.246], [5.749, 5.152, 15.652], [4.83, 2.824, 16.121], [0.999, 7.83, 16.522], [3.158, 4.984, 13.216], [8.004, 7.642, 15.624]]}, "notes_on_the_results": {"known_limit": "Where our DFT code holds a lanthanide's 4f shell in the core, it uses pslibrary's PAW files with an added f projector. That projector was set by agreement with VASP, so a repeat in VASP isn't wholly independent. "}, "run_times": ["melt and quench of 2 cells with the learned potential PET-MAD, 64 runs (164 atoms): 2,030 to 4,439 s each on 4 vCPUs (AMD EPYC, Intel Xeon).", "r²SCAN relaxation in our DFT code, 128 runs (164 atoms): 111 to 1,265 s each on 16 vCPUs (AMD EPYC, Intel Xeon).", "HSE06 single point in our DFT code, 4 runs (164 atoms): 467 to 897 s each on 16 vCPUs (AMD EPYC, Intel Xeon)."]}